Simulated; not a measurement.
{"material": "PtZn", "structure_type": "space group P4/mmm", "space_group": "P4/mmm (123)", "method": "Plane-wave PAW DFT, on a perfect, fully ordered crystal. r²SCAN, PBEsol and RPBE each relaxed it at 0 K within its space group, and searched its primitive cell for a lower electronic or magnetic state. Each keeps its own lattice. The main method is r²SCAN, whose lattice and moments any further method takes, with no such search. Spin–orbit coupling is left out unless it's named. The linearised Boltzmann equation was solved with harmonic phonons and their couplings from density-functional perturbation theory. It leaves out thermal expansion, anharmonicity, defects, and scattering by other electrons or by spins. A mean resistivity is that of the mean conductivity. A mean free path is the Fermi surface's ρλ over the resistivity, unless it's weighted by the current.", "lab_check": "This method missed its lab check. At room temperature the main method differed from the measured phonon-limited resistivities of 10 compounds by a factor of 1.6 on average (7 too low). Studies of one compound can differ by 70%. It differed from 16 less certain values, most of which include defects' resistance, by a factor of 1.9 on average (15 too low).", "conventional_cell_by_method": {"r²SCAN": {"a_A": 2.8535, "c_A": 3.4755}, "PBEsol": {"a_A": 2.8349, "c_A": 3.4734}, "RPBE": {"a_A": 2.8988, "c_A": 3.56}}, "primitive_cell_in_r²SCAN": {"vectors_A": [[2.8535, 0.0, 0.0], [0.0, 2.8535, 0.0], [0.0, 0.0, 3.4755]], "fractional_sites": [["Pt", 0.0, 0.0, 0.0], ["Zn", 0.5, 0.5, 0.5]]}, "by_method": {"r²SCAN": {"resistivity_uohm_cm": {"295 K": {"along a": 3.6, "along c": 2.43, "mean": 3.1}, "373 K": {"along a": 4.6, "along c": 3.1, "mean": 3.96}, "673 K": {"along a": 8.42, "along c": 5.65, "mean": 7.24}}, "at_295_K": {"mean_free_path_nm": {"along a": 35.8, "along c": 32.8}, "current_weighted_mean_free_path_nm": {"along a": 38.0, "along c": 35.7}}, "on_the_0_K_Fermi_surface": {"electron_phonon_coupling": 0.158, "transport_coupling": {"along a": 0.151, "along c": 0.18}, "log_mean_phonon_meV": 12.0, "squared_plasma_energy_eV2": {"along a": 47.0, "along c": 80.3}}}, "PBEsol": {"resistivity_uohm_cm": {"295 K": {"along a": 3.51, "along c": 2.34, "mean": 3.01}, "373 K": {"along a": 4.49, "along c": 2.98, "mean": 3.84}, "673 K": {"along a": 8.23, "along c": 5.45, "mean": 7.04}}, "at_295_K": {"mean_free_path_nm": {"along a": 36.0, "along c": 33.4}, "current_weighted_mean_free_path_nm": {"along a": 38.1, "along c": 36.2}}, "on_the_0_K_Fermi_surface": {"electron_phonon_coupling": 0.149, "transport_coupling": {"along a": 0.142, "along c": 0.17}, "log_mean_phonon_meV": 12.1, "squared_plasma_energy_eV2": {"along a": 45.4, "along c": 77.8}}}, "RPBE": {"resistivity_uohm_cm": {"295 K": {"along a": 4.19, "along c": 2.68, "mean": 3.53}, "373 K": {"along a": 5.35, "along c": 3.42, "mean": 4.5}, "673 K": {"along a": 9.77, "along c": 6.22, "mean": 8.21}}, "at_295_K": {"mean_free_path_nm": {"along a": 31.5, "along c": 30.8}, "current_weighted_mean_free_path_nm": {"along a": 33.7, "along c": 32.8}}, "on_the_0_K_Fermi_surface": {"electron_phonon_coupling": 0.162, "transport_coupling": {"along a": 0.157, "along c": 0.174}, "log_mean_phonon_meV": 11.2, "squared_plasma_energy_eV2": {"along a": 42.1, "along c": 71.1}}}, "r²SCAN with spin–orbit coupling": {"resistivity_uohm_cm": {"295 K": {"along a": 4.03, "along c": 2.85, "mean": 3.54}, "373 K": {"along a": 5.15, "along c": 3.63, "mean": 4.52}, "673 K": {"along a": 9.41, "along c": 6.62, "mean": 8.25}}, "at_295_K": {"mean_free_path_nm": {"along a": 32.9, "along c": 29.3}, "current_weighted_mean_free_path_nm": {"along a": 34.7, "along c": 32.1}}, "on_the_0_K_Fermi_surface": {"electron_phonon_coupling": 0.163, "transport_coupling": {"along a": 0.154, "along c": 0.189}, "log_mean_phonon_meV": 11.9, "squared_plasma_energy_eV2": {"along a": 43.2, "along c": 71.6}}}}, "mean_resistivity_at_295_K": {"range_across_methods_as_percent_of_their_mean": 16.0, "over_copper's_in_the_same_functional": {"r²SCAN": 1.87, "PBEsol": 1.86, "RPBE": 1.89, "r²SCAN with spin–orbit coupling": 2.13}}, "convergence_in_r²SCAN_at_295_K": {"meshes": {"electrons": [20, 20, 16], "phonons": [5, 5, 4], "scattering": [20, 20, 16]}, "compared_with": {"electrons": [28, 28, 24], "phonons": [7, 7, 6], "scattering": [28, 28, 24]}, "largest_change_of_the_resistivity_along_an_axis_percent": 0.1}, "run_times": ["r²SCAN relaxation of the crystal, with a search for lower electronic states, in the DFT code (2 atoms): 44 s on 32 vCPUs (AMD EPYC 9755).", "PBEsol relaxation of the crystal, with a search for lower electronic states, in the DFT code (2 atoms): 36 s on 32 vCPUs (AMD EPYC 9755).", "RPBE relaxation of the crystal, with a search for lower electronic states, in the DFT code (2 atoms): 29 s on 32 vCPUs (AMD EPYC 9755).", "r²SCAN phonons and phonon-limited resistivity, in the DFT code, 3 runs (2 atoms): 36 to 138 s each on one H100.", "PBEsol phonons and phonon-limited resistivity, in the DFT code, 2 runs (2 atoms): 49 to 54 s each on one H100.", "RPBE phonons and phonon-limited resistivity, in the DFT code, 2 runs (2 atoms): 31 to 44 s each on one H100.", "r²SCAN with spin–orbit coupling phonons and phonon-limited resistivity, in the DFT code, 2 runs (2 atoms): 76 to 89 s each on one H100."]}